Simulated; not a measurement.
{"formula": "CsHo2Ag3Te5", "space_group": "Cmcm", "property": "lattice thermal conductivity", "of": {"temperature_K": 600}, "method": {"name": "the phonons' Boltzmann equation with three-phonon, four-phonon and isotope scattering, and wave-like tunnelling between branches, on forces from r²SCAN+rVV10", "program": "Our DFT code, phono3py 4.13 and FourPhonon 1.3, with our own scripts for the force constants", "known_error": "In our tests near 300 K, some in PBEsol, crystals that were too anharmonic for this method or had imaginary modes came out at 0.3 to 4 times the measured value."}, "notes": ["An element's sites are numbered in the order in which the structure lists them.", "Wavevectors q are in the reciprocal axes of the conventional cell.", "Our tests of these vibrations against measurement had no crystal with a partly filled 4f shell in the core.", "The values leave out spin–orbit coupling.", "The remaining notes are on the crystal's structure and ground state.", "Ho is calculated as trivalent, with its 4f electrons held in the core, so their moment and levels are left out. Its PAW file is pslibrary's, regenerated with an added f projector that was set by agreement with VASP.", "r²SCAN+rVV10 puts Cu's and Ag's filled d levels too high, so such a compound's gap is typically 0.6 to 1.1 eV too narrow, and can close.", "With spin–orbit coupling a gap in r²SCAN+rVV10 is usually too narrow, so it needn't be nearer the real one than the gap without.", "The ground state's values with spin–orbit coupling are our DFT code's without it, plus the changes that VASP finds in r²SCAN, since our DFT code can't add it with our PAW files that hold 4f electrons in the core."], "caution": "Some of these results are doubtful; see the notes after them.", "values": {"conductivity_W_per_m_K": null}, "structure": {"cell": {"a": 4.509, "b": 16.222, "c": 18.434}, "sites": [["Cs", "4c", 0, 0.0563, 0.25], ["Ag", "4c", 0, 0.3405, 0.25], ["Ag", "8f", 0, 0.4186, 0.5345], ["Ho", "8f", 0, 0.193, 0.5945], ["Te", "4c", 0, 0.7429, 0.25], ["Te", "8f", 0, 0.177, 0.0711], ["Te", "8f", 0, 0.4345, 0.119]], "relaxed_in": "r²SCAN+rVV10", "starting_structure": "a measured one from the Crystallography Open Database"}, "ground_state": {"method": "r²SCAN+rVV10", "program": "our DFT code", "energy_above_hull_meV_per_atom": 0, "magnetic_order_without_4f_moments": "none"}, "notes_on_the_results": {"notes": ["The conductivity isn't settled, since in displacements as large as thermal motion's at 600 K the cubic forces are 34.6% of the harmonic ones, and we trust force constants of the lattice at rest only up to 30%. The fitted force constants give no imaginary phonon.", "Its phonons' widths are on average 12.9% of their frequencies, where we trust this perturbation theory only up to 8%. The solution itself came to 0.44 W/(m K), as a mean over directions. That and the figures below may be far off, and count as no values. In our tests, crystals that were too anharmonic mostly came out at 0.4 to 0.9 times their measured conductivities, but CuI at 4 times. The force constants were fitted to the forces in 64 randomly displaced supercells, with Born charges found by perturbation theory in our DFT code with r²SCAN.", "By direction, the solution came to 0.53 W/(m K) along a, 0.35 along b and 0.44 along c.", "The heat capacity is 1.35 MJ/(m³ K). In displacements as large as classical thermal motion's, the cubic forces are 35% of the harmonic ones. The strongest bonds set that figure, which says little of a loosely held atom. Over all the modes, most of which carry little heat, the phonons' widths are on average 12.9% of their frequencies. Four-phonon collisions make 23% of the scattering of those that carry the heat.", "Half of the heat is carried by phonons below 21 cm⁻¹, and nine tenths below 56, in a spectrum that reaches 155. Half is carried by free paths of over 13 nm, in modes that hold 0.39% of the heat capacity. Half is carried by phonons that are faster than 1.4 km/s, and half by those that live longer than 7.5 ps. These medians follow whichever modes still carry the heat, so more scattering can raise them.", "By frequency, in steps of 10 cm⁻¹ from zero, the shares of the heat are 10, 39, 24, 9, 5, 4 and 4%, with 5% above 70. By branch, counted from the lowest at each wavevector, the first 6 carry 27, 20, 16, 6, 10 and 1%, and the other 60 together 20%.", "These are the 8 modes with the largest shares of the heat on this mesh of 270 wavevectors, each with its number of equivalent wavevectors, its frequency, speed and lifetime, and their joint share: branch 3 at q = (1/15, 0, 0), ×2, 16 cm⁻¹, 3.1 km/s, 21 ps, 5.1%; branch 2 at q = (1/15, 0, 0), ×2, 8 cm⁻¹, 1.6 km/s, 70 ps, 4.5%; branch 1 at q = (1/15, 1/3, 0), ×4, 12 cm⁻¹, 1.4 km/s, 35 ps, 4.3%; branch 1 at q = (0, 0, 1/3), ×2, 9 cm⁻¹, 1.5 km/s, 47 ps, 4.0%; branch 5 at q = (1/15, 0, 1/3), ×4, 23 cm⁻¹, 2.7 km/s, 8.9 ps, 3.8%; branch 1 at q = (1/15, 1/3, 1/3), ×8, 15 cm⁻¹, 1.3 km/s, 18 ps, 3.5%; branch 3 at q = (0, 1/3, 0), ×2, 19 cm⁻¹, 2.7 km/s, 10 ps, 3.0%; branch 2 at q = (1/15, 0, 1/3), ×4, 15 cm⁻¹, 1.7 km/s, 12 ps, 2.1%. The modes nearest Γ also stand for the longer waves that the mesh misses, so their shares, and those of the lowest frequencies, depend on the mesh. The four-phonon rates are sampled at random, so the lifetime and share of a mode that is scattered mostly that way can be far off.", "It would be 17% higher without four-phonon scattering, the same with one isotope of each element, and the same by relaxation times, which treat every collision as resisting the flow. Tunnelling between modes gives 44% of it, or 0.20 W/(m K), which is left out of the shares of the heat above. Our own correction for the longest sound waves, which phono3py's mesh samples poorly, gives 10% of the conductivity. In grains of 100 nm, whose walls scatter every phonon, it is 0.40 W/(m K), or 91% as much. That includes 0.20 W/(m K) of tunnelling, which was calculated again with the walls' scattering added to the modes' widths. Of the heat in those grains, tunnelling aside, half is carried below 23 cm⁻¹ and nine tenths below 60, and the lowest three branches carry 57%. With tunnelling, the conductivity within such a grain is 0.47 W/(m K) along a, 0.32 along b and 0.40 along c. Tunnelling isn't calculated again for the mean values without four-phonon scattering and with one isotope of each element, but is held at 0.20 W/(m K).", "By the fitted force constants, the lowest optical mode at Γ is 24 cm⁻¹, moving the atoms mostly along a, with 45% of its kinetic energy on Te (24% on Te2 and 21% on Te3), 32% on Ho and 23% on Ag (23% on Ag2); and the lowest mode of the waves that double the cell, at q = (0, 0, 1/2), is 14 cm⁻¹, moving the atoms mostly along a, with 44% of its kinetic energy on Te (18% on Te3 and 18% on Te2), 24% on Ho and 23% on Ag (16% on Ag2). Under 40 cm⁻¹ the fit can be off by tens of cm⁻¹, and can hide a weak instability. A mode can be low because its atoms are heavy, so these shares needn't show which atom is held most loosely.", "At 600 K its phonons are strongly damped. Heat then also shifts their frequencies, which is left out, and can change the value by a third or more. The 4f levels of Ho, which scatter phonons and hold heat in a real crystal, are left out.", "A separate calculation of its harmonic spectrum, by frozen waves, found no imaginary mode at its own wavevectors.", "The remaining notes are on the crystal's structure and ground state.", "The ground state's band edges weren't searched for again with spin–orbit coupling, so its gap with that may be too wide."]}, "run_times": {"this_property": ["Drawing of randomly displaced supercells: 2 s on 4 vCPUs (Intel Xeon).", "Our DFT code, r²SCAN+rVV10 single point, 68 runs: from 16 s (88 atoms, 2 k-points) to 10 min (110 atoms, 12 k-points) on 16 vCPUs, summing to 73 min.", "Our DFT code, r²SCAN DFPT permittivity and Born charges with their ground state (22 atoms, 40 k-points, 144-point k-mesh for the field's response in a reduced basis): 30 min on 16 vCPUs (Intel Xeon).", "phono3py and FourPhonon, phonon Boltzmann transport with three-phonon scattering and randomly sampled four-phonon processes, after a fit of force constants to given forces (22 atoms, 270 three-phonon q-points): 5.0 min on 16 vCPUs (AMD EPYC).", "Together these used 29 vCPU-hours."]}}